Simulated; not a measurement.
{"formula": "C6H8Cl2O4Pb2", "space_group": "P2_1/c", "property": "band gap under pressure", "method": {"name": "r²SCAN+rVV10, from cells of slightly less and more volume with the shape and atoms relaxed, at 0 K", "program": "dft", "known_error": "In our tests of r²SCAN on nine mostly stiff crystals without moments, the gap's dE/d ln V was on average 1.0 eV from the measured one and its dE/dP 7 meV per GPa, though a soft crystal's error per GPa can be many times that."}, "notes": ["The slopes leave out spin–orbit coupling, which can change them.", "The remaining notes are on the crystal's structure and ground state.", "The gap in r²SCAN+rVV10 is typically 20 to 30% too narrow, by our tests.", "With spin–orbit coupling a gap in r²SCAN+rVV10 is usually too narrow, so it needn't be nearer the real one than the gap without."], "values": {"gap_slope_with_pressure_meV_per_GPa": null, "gap_slope_with_log_volume_eV": null, "least_direct_gap_slope_with_log_volume_eV": 3.15, "hydrostatic_bulk_modulus_GPa": 31.4}, "structure": {"cell": {"a": 4.166, "b": 27.724, "c": 5.542, "beta": 129.88}, "sites": [["Pb", "4e", -0.026, 0.1751, 0.1742], ["H", "4e", 0.0305, 0.5412, 0.1987], ["H", "4e", 0.1396, 0.5397, 0.7013], ["H", "4e", 0.2511, 0.0701, 0.8261], ["H", "4e", 0.4563, 0.5141, 0.2602], ["C", "4e", 0.0728, 0.5576, 0.8408], ["C", "4e", 0.1257, 0.5231, 0.0775], ["C", "4e", 0.3364, 0.6025, 0.9782], ["O", "4e", 0.4506, 0.6219, 0.8367], ["O", "4e", 0.4482, 0.6195, 0.2349], ["Cl", "4e", 0.0877, 0.2133, 0.7309]], "relaxed_in": "r²SCAN+rVV10", "starting_structure": "a measured one from the Crystallography Open Database"}, "ground_state": {"method": "r²SCAN+rVV10", "program": "dft", "energy_above_hull_meV_per_atom": 83, "band_gap_eV": 4.21, "band_gap_with_spin_orbit_eV": 3.65, "magnetic_order": "none"}, "notes_on_the_results": {"notes": ["With 2% less and more volume (steps of 0.02 in ln V), and the shape and atoms relaxed, the pressure changes by +0.66 and −0.60 GPa, which is a bulk modulus of 31.4 GPa. Each 1% of volume changes a by 0.68%, b by −0.12% and c by 0.22%, and the angles too.", "The r²SCAN+rVV10 gap changes by +3 meV when squeezed and by −18 meV when stretched. Those make no single slope, as the bottom of the conduction bands moves to another k-point when squeezed. The squeezed side alone gives a dE/d ln V of −0.17 eV and the stretched side −0.91, and neither counts as a result.", "The least direct gap changes by −66 meV when squeezed and by +60 meV when stretched, so its dE/d ln V is 3.15 eV and its dE/dP is −100.3 meV per GPa."]}, "run_times": {"this_property": ["r²SCAN+rVV10 relaxation in a fixed cell, 7 runs (44 atoms, 84 k-points): from 27 s (2 steps) to 76 s (8 steps) on 16 vCPUs (AMD EPYC), summing to 6.0 min.", "r²SCAN+rVV10 single point with band energies, 3 runs (44 atoms, bands at 45 k-points): from 14 s to 17 s (both of those: 28 k-points) on 16 vCPUs (AMD EPYC), summing to 45 s.", "Together these used 1.8 vCPU-hours."]}}